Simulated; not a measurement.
{"formula": "RbInAl2Cl8", "space_group": "R-3", "property": "spin–orbit splittings at the band edges", "method": {"name": "r²SCAN with spin–orbit coupling", "program": "dft", "known_error": "In our tests on 11 semiconductors with no atom heavier than tellurium, r²SCAN's split-off energies were typically 5% under the measured ones (in Carrier and Wei, arXiv:cond-mat/0403409), while its gaps are usually too narrow, and its spin splittings have had only one test against measurement (Sakano et al., arXiv:1205.3005)."}, "notes": ["The bands, and so the gap, were made self-consistent with spin–orbit coupling, with no atom moved.", "The crystal has an inversion, which with time reversal keeps every level twofold, so no band's spins are split.", "Coordinates of k are in the reciprocal axes of the conventional cell.", "The remaining notes are on the crystal's structure and ground state.", "The gap of a halide in r²SCAN+rVV10 is typically 25 to 35% too narrow, by our tests."], "values": {"r²SCAN_gap_without_the_coupling_eV": 4.54, "r²SCAN_gap_with_the_coupling_eV": 4.5, "valence_top_at": "near k = (0.08, 0.12, 1.33)", "conduction_bottom_at": "zone-boundary point k = (0, 0, 1.5)", "valence_spin_splitting_meV": 0, "valence_spin_splitting_coefficient_α_eV_Å": 0, "conduction_spin_splitting_meV": 0, "conduction_spin_splitting_coefficient_α_eV_Å": 0}, "structure": {"cell": {"a": 6.683, "c": 26.832}, "sites": [["Rb", "3a", 0, 0, 0], ["In", "3b", 0, 0, 0.5], ["Al", "6c", 0, 0, 0.2585], ["Cl", "6c", 0, 0, 0.3383], ["Cl", "18f", 0.0012, 0.4073, 0.4351]], "relaxed_in": "r²SCAN+rVV10", "starting_structure": "a calculated one from the Alexandria database"}, "ground_state": {"method": "r²SCAN+rVV10", "program": "dft", "energy_above_hull_meV_per_atom": 9, "magnetic_order": "none"}, "notes_on_the_results": {"notes": ["Without the coupling, neither edge is a threefold level that lies clear of the other bands, so no split-off energy is given."]}, "run_times": {"this_property": ["r²SCAN single point (12 atoms, 32 k-points): 5 s on 4 vCPUs (Intel Xeon).", "r²SCAN single point (12 atoms, 196 k-points): 4 s on 16 vCPUs (AMD EPYC).", "r²SCAN single point with band energies (12 atoms, 32 k-points, bands at 51 k-points): 5 s on 16 vCPUs (AMD EPYC).", "r²SCAN single point with band energies (12 atoms, 32 k-points, bands at 18 k-points): 10 s on 4 vCPUs (AMD EPYC).", "r²SCAN+SOC single point with band energies (12 atoms, 32 k-points, with a search for the band edges over many further k-points): 7 s on 16 vCPUs (AMD EPYC).", "Together these used 5.3 vCPU-minutes."]}}